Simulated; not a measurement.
{"formula": "Ba2TaAs3", "space_group": "Cmce", "property": "refractive index and optical absorption", "method": {"name": "r²SCAN+rVV10 by independent particles, moved to HSE06's gap, without excitons, local fields, phonons or spin–orbit coupling", "program": "dft", "known_error": "In our tests on 54 crystals with direct gaps over 1.2 eV, it missed the refractive index measured below the gap by 3% on average, while Abbe numbers were about a quarter too high, and absorption near the edge was often only half the measured."}, "notes": ["Coordinates of k are in the reciprocal axes of the conventional cell."], "caution": "The crystal's structure or ground state is in some doubt; see the notes after the results.", "structure": {"cell": {"a": 7.089, "b": 13.721, "c": 15.904}, "sites": [["Ba", "8f", 0, 0.0478, 0.1572], ["Ba", "8f", 0, 0.1428, 0.5718], ["Ta", "8f", 0, 0.243, 0.8401], ["As", "8e", 0.25, 0.3225, 0.25], ["As", "8f", 0, 0.0829, 0.3659], ["As", "8f", 0, 0.1484, 0.9676]], "relaxed_in": "r²SCAN+rVV10", "starting_structure": "a guess, made by putting other elements into another crystal's structure, and relaxing or resizing it with learned potentials"}, "values": {"refractive_index_at_long_wavelengths": 3.42, "electronic_permittivity": 11.8, "refractive_index_at_589_nm": 3.5, "refractive_index_at_589_nm_by_polarisation": {"along a": 2.77, "along b": 3.99, "along c": 3.75}, "birefringence_at_long_wavelengths": 0.721, "birefringence_at_589_nm": 1.226, "abbe_number": null, "onset_of_direct_absorption_at_1_per_μm_eV": 0.68, "onset_above_band_gap_eV": 0.11, "onset_of_direct_absorption_at_10_per_μm_eV": 1.44, "direct_absorption_at_589_nm_per_μm": 34, "efficiency_of_an_ideal_solar_cell_0.5_μm_thick_by_direct_absorption_percent": 16.9}, "ground_state": {"method": "r²SCAN+rVV10", "program": "dft", "energy_above_hull_meV_per_atom": 19, "magnetic_order": "none"}, "notes_on_the_results": {"notes": ["Every transition is moved up by 0.17 eV, which makes the least direct gap 0.68 eV, as in HSE06. The band gap in HSE06 is 0.57 eV, and without phonons nothing is absorbed between the two.", "The transition across r²SCAN+rVV10's least direct gap, at a point near k = (0, 0.22, 0), is allowed: its Kane energy 2|p|²/m is 1.52 eV, as a mean over polarisations (4.6 along a, 0.00 along b and 0.00 along c).", "Some polarisation reaches 1 per μm at 0.68 eV, and at 1.54 eV all of them do, a spread of 0.86 eV. By axis, it is first reached at 0.68 eV along a, 1.54 eV along b and 1.12 eV along c.", "Up to 8 eV, the mean ε₂, smoothed by 0.1 eV, has peaks of 11 at 2.2 eV and 7.2 at 6.0 eV.", "Light of 589 nm lies above the direct gap, so the index there is the real part of a complex one, which we haven't tested and which can change fast with the wavelength. The mean index doesn't rise from 656 nm to 486, where it is 3.77 and 2.83, so it has no Abbe number.", "The mean indices, the absorption, its onsets and the efficiency are from n and k averaged over the three principal polarisations, whose permittivities are the eigenvalues of the complex tensor. The electronic permittivity is the mean of those eigenvalues in the static limit, and so needn't be the mean index squared. At 589 nm the three polarisations have indices of 2.77, 3.75 and 3.99, and coefficients 4πk/λ of 31, 40 and 31 per μm. Where the polarisations differ much, a real film or powder can be far from their mean, depending on its grains' size and orientation.", "Sunlight (AM1.5G) offers 63.8 mA/cm² above the band gap of 0.57 eV, of which a film 500 nm thick on a mirror, with no reflection at its front, absorbs 60.7 by direct transitions. With only the radiative loss of a perfect absorber with that gap, a film's efficiency would be 16.9%.", "The onsets share the error of HSE06's gap. In our tests on 27 semiconductors to which it gave under 1 eV, HSE06 missed the measured gap by 0.2 eV on average.", "The remaining notes are on the crystal's structure and ground state.", "The crystal lies 19 meV per atom above another structure of this formula, one built by analogy with a form of Ba₂TiAs₃, in space group Cmcm.", "In r²SCAN+rVV10, a gap as narrow as this crystal's is often half the real one, or less."]}, "run_times": {"this_property": ["HSE06 single point with band energies (24 atoms, 12 k-points, bands at 4 k-points): 71 s on 32 vCPUs (Intel Xeon).", "r²SCAN+rVV10 single point with independent-particle optics (24 atoms, 48 k-points, 24-point k-mesh for the optics, 350 bands, k·p interpolation between the k-points): 2.5 min on 16 vCPUs (Intel Xeon).", "r²SCAN+rVV10 single point with independent-particle optics (24 atoms, 48 k-points, 1 k-point for the optics, 99 empty bands): 44 s on 16 vCPUs (Intel Xeon).", "Together these used 90 vCPU-minutes."]}}